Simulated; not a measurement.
{"step": "MoCl4* + BH2* → MoCl3* + BH2Cl*", "face": "Mo(111)", "about": "Part of a network of reactions for the thermal atomic layer deposition of Mo on itself. The slab was cut from the crystal at rev-vdW-DF2's lattice (a = 3.149 Å), and is 9.7 Å thick, with its lowest 50% of atoms held. In rev-vdW-DF2 its surface energy is 8% above that of the lowest face that was tried, (110). In rev-vdW-DF2's tests of this slab with Cl, CO and an adatom, a finer k-mesh than the energies' moved an energy of adsorption by up to 0.03 eV (1.5%), a wider cell (where the site was the same) by 0.010 eV (0.6%), and more held layers by 0.06 eV (3.7%), where the percentages are of those energies' mean size.", "method": "Plane-wave PAW DFT in our DFT code. rev-vdW-DF2 made the structures and vibrations, from starts that learned potentials proposed, and r²SCAN+rVV10, optB88-vdW and RPBE are single points on those structures. optB88-vdW is close kin to rev-vdW-DF2, so their agreement shows little, and RPBE has no dispersion, so it binds large fragments too weakly. A star marks what is adsorbed. Each fragment is alone in its cell on a clean face, where a film that grows is crowded and rough. Energies are electronic, with no zero-point energy unless they say so. The slab is Mo84, with its lowest 42 atoms held, in a cell of 1.20 nm² by 25 Å, with a dipole correction. Its k-mesh is 2×2 shifted for structures and 3×3 shifted for energies, which are extrapolated from a Gaussian smearing of 0.2 eV. Each energy had a search for lower electronic states. rev-vdW-DF2's also tested for a magnet, and the other methods have spin only where it found one. Reactants and products are each at their lowest found, and apart, from runs that aren't among those timed here. For a metal complex that any cycle doses, a whole silane, H2, O2, O3 and N2O, that is only among the forms in which it lands from the gas.", "search": "The learned potential PET-MAD began 36 scans and 80 guesses with the bonds half made, and refined the lowest.", "known_errors": ["Against 9 binding energies of H, O and small molecules on Ru, Rh and Ir, derived from measurements, the mean absolute error was 0.33 eV (29% of the mean size) in rev-vdW-DF2, 0.49 (43%) in r²SCAN+rVV10, 0.33 (29%) in optB88-vdW and 0.29 (25%) in RPBE. In rev-vdW-DF2, all of them were too strong. RPBE's error is mostly that of NH₃ and two alkanes, which it binds too weakly or not at all. In rev-vdW-DF2, 7 differences between them of over 0.2 eV (0.61 on average) were 25% off, and 100% had the right sign. So rev-vdW-DF2 missed our pass mark (0.2 eV and 25%, with differences under 50% off and 85% right in sign). Trends between faces are barely tested. No measured case had a halogen, a precursor or a large ligand, or was on Mo or a compound.", "In all 26 whole reactions that were checked against tabulated enthalpies (of metal halides, carbonyls and RuO₄), all four methods put the way from the gaseous precursor to the film too far uphill, by a mean 1.6 to 1.9 eV a molecule (47% to 57% of the mean size). Their spread doesn't show this error, and how it's shared among the steps is unknown.", "A random 162 steps were searched again on PET-MAD alone, about three times as hard and from another seed. In rev-vdW-DF2 its top was over 0.1 eV lower (about 14% of a typical barrier) in 24, and that much higher in 11. Only 10 of the lower ones were converged saddles that lead to the products, and those were at most 0.5 eV lower.", "As a test of the program alone, VASP made r²SCAN+rVV10 single points on the same structures for 1099 steps of smaller fragments without spin. Its barriers differed from our DFT code's by a mean 0.004 eV (0.6% of their mean size), and by at most 0.03."], "outcome": "Its barrier is unknown, which doesn't show that the step is slow. The search with the potential found no path from these reactants to these products.", "reaction_energy_eV": {"rev-vdW-DF2": -0.98, "r²SCAN+rVV10": -0.96, "optB88-vdW": -0.96, "RPBE": -1.22, "range": "0.26 eV, 25% of their mean size (0.02 eV without RPBE)", "signs": "agree"}, "run_times": ["a search for a fragment's poses with the learned potential PET-MAD (89 atoms): 819 s on 16 vCPUs (Intel Xeon).", "a search for a step's saddles with the learned potential PET-MAD (92 atoms): 952 s on 16 vCPUs (AMD EPYC)."]}